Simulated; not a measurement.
{"formula": "Ag2MoO2F4", "space_group": "C2/m", "property": "relaxed structure and formation energy", "method": {"name": "r²SCAN+rVV10", "program": "dft", "known_error": "On crystals of molecules or chains in our tests, it missed measured formation enthalpies by 0.07 eV per atom and volumes by 3% on average; but in 131 F-rich crystals, r²SCAN+rVV10, mostly without a U, made every volume smaller than the measured one, by 6% on average. Its competing phases and elements may have used one too. Put on one zero, their energies agreed within 0.13 meV per atom in nine of ten, but about one magnetic run in fifty ended in another state."}, "notes": ["DFT took every step of the relaxation. No distortion of lower symmetry was looked for, except any that an order of spins or orbitals brings, so the crystal may be unstable against one.", "The hull is built from a list of measured and predicted phases of these elements, in the same method. Most of those were relaxed by a learned potential and then loosely by DFT, which in a few left the potential's cell as it was.", "In our tests the cohesive energies of 22 transition metals missed by 0.4 eV per atom on average, and a compound carries its elements' errors in proportion.", "The cohesive energy is relative to free atoms, and not to free molecules.", "The formation energy is relative to fcc Ag, bcc Mo, O₂ molecules and F₂ molecules.", "Our list of phases has no other structure of this formula, so none was compared.", "r²SCAN+rVV10 puts Cu's and Ag's filled d levels too high, so such a compound's gap is typically 1 to 2 eV too narrow, and can close."], "caution": "Some of these results are doubtful; see the notes after them.", "structure": {"cell": {"a": 9.62, "b": 5.36, "c": 4.677, "beta": 101.08}, "sites": [["Ag", "4i", 0.3378, 0, 0.6474], ["Mo", "2a", 0, 0, 0], ["O", "4i", 0.1454, 0, 0.304], ["F", "8j", 0.0916, 0.2573, 0.8193]], "relaxed_in": "r²SCAN+rVV10", "before_relaxation": {"source": "a calculated one from the Alexandria database", "space_group": "C2/m", "cell": {"a": 10.788, "b": 5.664, "c": 5.23, "beta": 110.76}, "sites": [["Ag", "4i", 0.362, 0, 0.5551], ["Mo", "2a", 0, 0, 0], ["O", "4i", 0.1591, 0, 0.2791], ["F", "8j", 0.0611, 0.2501, 0.8129]]}}, "values": {"formation_energy_eV_per_atom": -1.782, "energy_above_hull_meV_per_atom": 109, "cohesive_energy_eV_per_atom": 4.18, "band_gap_eV": 1.06, "gap_is_direct": false, "least_direct_gap_eV": 1.17, "density_g_per_cm3": 5.89, "volume_Å3_per_atom": 13.15, "magnetic_order": "none", "dimensions_of_bonding": 0, "is_polar": false, "nearest_neighbours_Å": {"Mo–O": 1.79, "Mo–F": 1.92, "Ag–O": 2.21}, "neighbours": {"Ag": "3 O (1 at 2.21 and 2 at 2.69 Å) and 6 F (2 at 2.74, 2 at 2.75 and 2 at 2.78 Å) [2 more F at 2.98 Å]", "Mo": "2 O at 1.79 Å and 4 F at 1.92 Å [MoO₂F₄ octahedron]", "O": "1 Mo at 1.79 Å and 3 Ag (1 at 2.21 and 2 at 2.69 Å)", "F": "1 Mo at 1.92 Å and 3 Ag (1 at 2.74, 1 at 2.75 and 1 at 2.78 Å)"}, "shortest_distances_of_other_pairs_Å": {"Ag–Ag": 3.32, "Ag–Mo": 3.37}, "lowest_mixture_of_other_formulas": [{"formula": "Ag3MoO3F3", "space_group": "R3", "share_of_atoms": 0.556, "formation_energy_eV_per_atom": -1.59, "structure_is_from": "OQMD"}, {"formula": "MoOF4", "space_group": "P2_1/c", "share_of_atoms": 0.333, "formation_energy_eV_per_atom": -2.635, "structure_is_from": "the Materials Project"}, {"formula": "AgF", "space_group": "P6_3/mmc", "share_of_atoms": 0.111, "formation_energy_eV_per_atom": -1.169, "structure_is_from": "our own calculations"}], "energy_above_that_mixture_meV_per_atom": 109}, "notes_on_the_results": {"notes": ["The crystal's relaxation moved far from the starting structure.", "Through its 3 O and 6 F, Ag shares faces with 2 Ag and 2 Mo, edges with 4 Ag, and corners with 2 Ag and 3 Mo. Through its 2 O and 4 F, Mo shares faces with 4 Ag, and corners with 6 Ag.", "The strongest bonds, judged by their lengths, form separate Ag₂MoO₂F₄ groups, and the shortest contact between those is F–F at 2.60 Å.", "Started from a learned potential's guess instead, DFT relaxes the crystal into another form, which isn't clearly lower.", "The AgF in the mixture lies 30 meV per atom below a measured form, which is in space group Fm-3m (COD 9008598).", "No lower state came from starting with parallel or opposed spins.", "The band gap is indirect, from the zone-boundary point k = (0.5, 0.5, 0) to the zone-boundary point k = (1, 0, −0.5). The least direct gap lies at the zone-boundary point k = (1, 0, −0.5). Here k is in the reciprocal axes of the conventional cell."]}, "run_times": {"relaxation_and_ground_state": ["The learned potential PET-MAD, first guess at the structure, which DFT may not use (9 atoms): 17 s on 4 vCPUs (AMD EPYC).", "r²SCAN+rVV10 single point, 6 runs (9 atoms): from 6 s (50 k-points, light settings) to 15 s (72 k-points, spin-polarised) on 4 vCPUs (AMD EPYC), summing to 63 s.", "r²SCAN+rVV10 relaxation, 5 runs (9 atoms): from 10 s (75 k-points, 2 steps) to 31 s (48 k-points, 10 steps) on 4 vCPUs (AMD EPYC), summing to 1.7 min.", "r²SCAN+rVV10 relaxation, 2 runs (9 atoms, 2 steps): 10 s (336 k-points) and 10 s (320 k-points) on 16 vCPUs (AMD EPYC).", "r²SCAN+rVV10 single point with band energies (9 atoms, 84 k-points, bands at 151 k-points): 8 s on 16 vCPUs (AMD EPYC).", "r²SCAN+rVV10 single point with band energies (9 atoms, 84 k-points, bands at 12 k-points): 8 s on 4 vCPUs (AMD EPYC).", "Together these used 20 vCPU-minutes."]}}